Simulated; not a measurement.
{"formula": "Ti8C2N", "space_group": "C2/m", "property": "Bader charges", "method": {"name": "r²SCAN, with Bader's analysis of the density", "program": "our DFT code", "known_error": "In our tests on over 100 crystals, our DFT code's and VASP's mean charges of an element differed by 0.01 e in the median, and by about 0.3 e at most, in perchlorates, where our DFT code's match a calculation with all the electrons."}, "notes": ["Sites are numbered by element in the order of the structure's list, and are given only where an element's atoms differ by 0.05 e or more.", "A Bader charge is not an oxidation state: in a salt it's usually smaller, and in an alloy it also counts how the atoms share the space.", "Our own script averages the atoms' charges, and gives any maximum of the density on a bond between two like atoms of a non-metal or metalloid to those atoms.", "Electrons between the atoms, as in an electride, count as an atom's unless the density has a maximum there."], "structure": {"cell": {"a": 9.5, "b": 7.082, "c": 4.535, "beta": 90.68}, "sites": [["Ti", "4i", 0.1735, 0, 0.7388], ["Ti", "4i", 0.3913, 0, 0.2493], ["Ti", "8j", 0.1049, 0.2066, 0.2402], ["C", "4i", 0.3876, 0, 0.748], ["N", "2a", 0, 0, 0]], "relaxed_in": "r²SCAN", "starting_structure": "a calculated one from the Alexandria database"}, "values": {"mean_charges_e": {"Ti": 0.82, "C": -2.23, "N": -2.07}, "charges_of_unlike_sites_e": {"Ti1": 0.59, "Ti2": 1.23, "Ti3": 0.72}, "mean_basin_volumes_Å3": {"Ti": 14.0, "C": 14.3, "N": 11.9}}, "ground_state": {"method": "r²SCAN", "program": "our DFT code", "energy_above_hull_meV_per_atom": 93, "magnetic_order": "none"}, "run_times": {"this_property": ["Our DFT code, r²SCAN single point with Bader charges (11 atoms, 588 k-points): 20 s on 16 vCPUs (AMD EPYC)."]}}